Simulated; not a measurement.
{"formula": "Y4AuAl3", "space_group": "P4/mmm", "property": "orbital make-up of the electronic states", "method": {"name": "r²SCAN, with Löwdin's projections of the states", "program": "our DFT code", "known_error": "In our tests on 61 crystals, our DFT code and VASP agreed within 0.05 eV on a centre and 1 point on a share nine times in ten, but another choice of orbitals often changes a share by 10 to 60% of itself, and typically moves a centre by 0.1 eV, or by 0.3 for an early metal's d and 0.7 for a metal's p."}, "notes": ["Our DFT code projects the states on free atoms' orbitals, made orthogonal by Löwdin's method, and our own script averages over energy, so counts and shares are approximate.", "A shell's centre is the mean energy of the middle 80% of its filled states, over all its element's atoms, and its marks are the means around their 10% and 90% points. Its count includes its share of the bonds, so a formally empty shell has one too.", "Energies are from the Fermi level, and states are counted down to −12 eV, or −17 for Y 4d and Al 3p. A shell may have gaps between its marks, so its centre is a mean and needn't be a level. Weight in a distant band can pull a mark far out, and the centre too.", "Densities of states are of both spins, and are converged to about 5%, except beside narrow peaks and in dips. Those at the Fermi level are averaged over about 0.1 eV, so beside a steep edge they take in its tail.", "The rest of the states lies in shells that aren't named, such as most elements' outer s, or in no orbital, as between the atoms. Most metals' empty p shells aren't projected on, so their neighbours' counts and shares take in part of that weight.", "The d shell of Y is wide enough to take in part of the neighbours' states, so its weight in the filled states and at the Fermi level can be too high.", "These states are calculated without spin–orbit coupling, which would split Au 5d."], "structure": {"cell": {"a": 3.613, "c": 14.36}, "sites": [["Y", "2g", 0, 0, 0.122], ["Y", "2g", 0, 0, 0.375], ["Au", "1c", 0.5, 0.5, 0], ["Al", "1d", 0.5, 0.5, 0.5], ["Al", "2h", 0.5, 0.5, 0.251]], "relaxed_in": "r²SCAN", "starting_structure": "a calculated one from the Alexandria database"}, "values": {"filled_shells": {"Y 4d": {"electrons_per_atom": 2.2, "centre_eV": -2.34, "lower_mark_eV": -5.4, "upper_mark_eV": -0.4}, "Au 5d": {"electrons_per_atom": 9.6, "centre_eV": -5.11, "lower_mark_eV": -5.7, "upper_mark_eV": -4.3}, "Al 3p": {"electrons_per_atom": 2.2, "centre_eV": -2.28, "lower_mark_eV": -5.1, "upper_mark_eV": -0.8}}, "states_at_the_fermi_level_per_eV_per_atom": 0.52, "mean_states_per_eV_per_atom_in_ranges_from_the_fermi_level": {"−1.5 to 0 eV": 0.52, "−0.3 to 0 eV": 0.39, "0 to 0.3 eV": 0.68, "0 to 1.5 eV": 0.96}, "shares_at_the_fermi_level_percent": {"Y 4d": 64, "Al 3p": 19, "Au 5d": 4, "the rest": 13}, "states_at_the_fermi_level_per_eV_per_atom_of_its_element": {"Y 4d": 0.67, "Au 5d": 0.17, "Al 3p": 0.26}}, "ground_state": {"method": "r²SCAN", "program": "our DFT code", "energy_above_hull_meV_per_atom": 57, "magnetic_order": "none"}, "notes_on_the_results": {"notes": ["Within 1.5 eV of the Fermi level the density of states, per eV and atom and averaged over about 0.1 eV, is highest (1.28) at +0.85 eV. Within 1.5 eV of the Fermi level it is lowest (0.35) at −0.25 eV."]}, "run_times": {"this_property": ["Our DFT code, r²SCAN single point with density of states (8 atoms, 300 k-points, 1,620-point k-mesh for the density of states): 11 s on 16 vCPUs (AMD EPYC)."]}}